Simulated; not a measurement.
{"property": "adsorption energy beyond DFT", "adsorbate": "aniline", "adsorbate_name": "aniline", "adsorbate_formula": "C6H7N", "surface": "TiN(111), with a full layer of O in the places of the next N", "series": ["Adsorption of ammonia and the primary amines, RNH2, on TiN(111), with a full layer of O in the places of the next N, changing the group R", "Adsorption of substituted benzenes on TiN(111), with a full layer of O in the places of the next N, changing the substituent", "Adsorption of aniline on TiN(111), changing how the surface is ended"], "definition": "The energy of the slab with one adsorbate, less those of the relaxed clean slab and the free adsorbate, so that a negative one means binding. It has no zero-point, thermal or spin–orbit term.", "slab": "The slab was cut from the bulk crystal, with 7 atomic layers, of which 4 are Ti. The lowest 3 are held at the bulk's places. A held layer of O covers its back. Its cell has 48 Ti, 36 N and 24 O, and one adsorbate on one side, which is 1.08 per nm².", "structures": "A value beyond DFT is from single points on r²SCAN+rVV10's lattice and structures, and not at its own minimum. The structure with the adsorbate is the lowest found in which it stays whole, from poses that learned potentials proposed. 5 of its C are each bonded to 1 Ti of the surface. It donates 2 hydrogen bonds. Within the slab 3 Ti–N bonds opened.", "methods": {"RPA": "Exact exchange and the RPA's correlation on PBEsol's orbitals, with PAW, cutoffs of 570 eV for the orbitals and 200 eV for the response, and the DFT code's own corrections for that cutoff and for the mesh. It takes the whole slab, without spin, in a cell 26 Å high, with a shifted 2×2 mesh, and the free adsorbate in a box. The slab has Fermi–Dirac smearing of 0.1 eV.", "the functionals": "Plane-wave PAW DFT, with a dipole correction and Gaussian smearing of 0.2 eV, extrapolated to none. r²SCAN+rVV10 relaxed the slabs at a cutoff of 570 eV with a shifted 2×2 mesh, and their energies are single points with a shifted 3×3 mesh. rev-vdW-DF2 and vdW-DF2 each relaxed the lowest structure and its references again, with no search of its own (so a looser form may be lower in it) and with the slab scaled to its own lattice, at 510 eV (570 for vdW-DF2). The free adsorbate is in a box, at Γ with 0.01 eV of smearing, relaxed from a conformer that the learned potential OrbMol chose. The DFT code's cutoffs are the middle of a smooth edge, and its single points have its search for lower electronic states. The slab's runs have no spin."}, "known_errors": {"beyond DFT": "This sort of face and adsorbate is unchecked against measurements. In tests of convergence alone, a finer mesh or a higher response cutoff moved the RPA by 0.01 eV (1%) on average.", "the functionals": "This sort of face wasn't checked against measurements. On others r²SCAN+rVV10 mostly bound small adsorbates too strongly, with mean errors of 23% for atoms, radicals and CO on bare metals, 31% for other molecules there and 41% on bare conducting compounds. Against the RPA on its own structures, on Cu, Ru, Mo and TiN, r²SCAN+rVV10 bound molecules more strongly by 0.42 eV on average (44%, in 38 cases), and atoms and radicals by 0.45 eV (12%, in 17). rev-vdW-DF2 did so by 21% and 13%. In 70 random cases, two searches that were at least as thorough as this one differed by over 0.05 eV in five (by up to 1.2 eV, or about 50%), and in a sixth only one of them found a minimum with the molecule whole. So a lower structure is missed in a few per cent or more. In 25 cases, 1.3 to 2 times the area moved the energy by 0.02 eV on average (1%), and 0.19 at most. On ten metallic faces two more held layers moved CO's and O's energies by 0.06 eV on average (2%), and by 0.13 at most."}, "notes": ["The full, ordered layer is an idealised ending."], "adsorption_energy_eV": {"RPA": -0.73, "r²SCAN+rVV10": -0.92, "rev-vdW-DF2": -0.77, "vdW-DF2": -1.12}, "agreement": "All the methods agree on the sign.", "structure": {"about": "In Å, from the slab's nearest atom, with z along the outward normal.", "cell_ang": [[10.347, 0.0, 0.0], [-5.174, 8.961, 0.0], [0.0, 0.0, 30.0]], "adsorbate": ["N -1.03 -1.47 2.47", "C -2.35 -1.48 2.71", "C -3.09 -0.27 2.78", "C -4.46 -0.28 2.95", "C -5.18 -1.49 3.02", "C -4.46 -2.69 2.95", "C -3.08 -2.69 2.78", "H -0.63 -2.31 2.06", "H -0.64 -0.64 2.05", "H -2.57 0.67 2.62", "H -5.00 0.66 2.93", "H -6.26 -1.49 3.09", "H -4.99 -3.63 2.94", "H -2.56 -3.63 2.62"], "nearest_atoms_of_the_slab": ["O 0.00 0.00 0.00", "O 0.00 -2.98 0.00", "Ti -4.30 -1.49 0.73", "O -2.60 -1.49 0.04", "O -2.57 1.49 0.00", "O -2.58 -4.47 0.00", "O -5.16 -0.02 0.11", "O -5.16 -2.96 0.11", "Ti -1.76 0.01 -1.07", "Ti -1.76 -2.98 -1.06", "O -7.75 -1.49 0.00", "Ti 0.89 -1.48 -0.92", "O -5.17 2.99 -0.01", "O -5.17 -5.98 -0.01", "N -3.42 0.06 -2.25", "N -6.09 -1.49 -2.24", "N -3.42 -3.04 -2.25"]}, "run_times": ["the RPA on PBEsol's orbitals, in the DFT code, 3 runs (14 to 122 atoms): 38 to 189 s each on one H200."]}